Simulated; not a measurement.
{"formula": "HfTiRh2Bi2", "space_group": "Pm", "property": "refractive index and optical absorption", "method": {"name": "r²SCAN by independent particles, moved to HSE06's gap, without excitons, local fields, phonons or spin–orbit coupling", "program": "dft", "known_error": "In our tests on 54 crystals with direct gaps over 1.2 eV, it missed the refractive index measured below the gap by 3% on average, while Abbe numbers were about a quarter too high, and absorption near the edge was often only half the measured."}, "notes": ["If p, d or f levels of Bi form a band edge, spin–orbit coupling mixes them, which can brighten a weak or forbidden transition, though not one that parity forbids.", "The onsets share the error of HSE06's gap. In our tests on 13 compounds of Ru, Rh or Os without moments, to which it gave under 2.3 eV, HSE06's gap was always wider than the measured one, by 0.35 eV on average."], "caution": "Some of these results are doubtful; see the notes after them.", "structure": {"cell": {"a": 8.918, "b": 4.463, "c": 13.377, "beta": 109.47}, "sites": [["Hf", "1a", 0, 0, 0], ["Hf", "1a", 0.2506, 0, 0.499], ["Hf", "1a", 0.5012, 0, 0.0003], ["Hf", "1b", 0.1246, 0.5, 0.7489], ["Ti", "1a", 0.7486, 0, 0.4974], ["Ti", "1b", 0.3764, 0.5, 0.2503], ["Ti", "1b", 0.6246, 0.5, 0.7473], ["Ti", "1b", 0.8748, 0.5, 0.2498], ["Rh", "1a", 0.1866, 0, 0.8745], ["Rh", "1a", 0.4396, 0, 0.3728], ["Rh", "1a", 0.6879, 0, 0.8722], ["Rh", "1a", 0.9347, 0, 0.3737], ["Rh", "1b", 0.063, 0.5, 0.1281], ["Rh", "1b", 0.3159, 0.5, 0.6241], ["Rh", "1b", 0.566, 0.5, 0.1277], ["Rh", "1b", 0.8088, 0.5, 0.6217], ["Bi", "1a", 0.1257, 0, 0.251], ["Bi", "1a", 0.3782, 0, 0.7493], ["Bi", "1a", 0.6263, 0, 0.2507], ["Bi", "1a", 0.8702, 0, 0.7455], ["Bi", "1b", 0.2518, 0.5, 0.0031], ["Bi", "1b", 0.502, 0.5, 0.4968], ["Bi", "1b", 0.7503, 0.5, 0.999], ["Bi", "1b", 0.9963, 0.5, 0.4975]], "relaxed_in": "r²SCAN", "starting_structure": "a calculated one from the Open Quantum Materials Database"}, "values": {"refractive_index_at_long_wavelengths": 4.24, "electronic_permittivity": 18.0, "refractive_index_at_589_nm": 5.82, "refractive_index_at_589_nm_by_polarisation": {"at 31° from a": 5.77, "at 12° from c": 5.83, "along b": 5.86}, "birefringence_at_long_wavelengths": 0.013, "birefringence_at_589_nm": 0.091, "abbe_number": null, "onset_of_direct_absorption_at_1_per_μm_eV": 1.33, "onset_above_band_gap_eV": 0.09, "onset_of_direct_absorption_at_10_per_μm_eV": 1.75, "direct_absorption_at_589_nm_per_μm": 28, "efficiency_of_an_ideal_solar_cell_0.5_μm_thick_by_direct_absorption_percent": 30.4}, "ground_state": {"method": "r²SCAN", "program": "dft", "energy_above_hull_meV_per_atom": 6, "magnetic_order": "none"}, "notes_on_the_results": {"notes": ["Every transition is moved up by 0.22 eV, which makes the least direct gap 1.26 eV, as in HSE06. That is also its band gap, to within 0.02 eV.", "The transition across r²SCAN's least direct gap, at Γ, is weak: its Kane energy 2|p|²/m is 0.08 eV, as a mean over polarisations. That is summed over the 3 transitions within about 0.03 eV of the lowest. The first transition at that point whose mean Kane energy is 1 eV or more lies 0.07 eV higher.", "The polarisations' onsets lie close together: their spread, from where one reaches 1 per μm to where all do, is 0.01 eV.", "Up to 8 eV, the mean ε₂, smoothed by 0.1 eV, has peaks of 30 at 2.5 eV and 18 at 4.2 eV.", "Light of 589 nm lies above the direct gap, so the index there is the real part of a complex one, which we haven't tested and which can change fast with the wavelength. The mean index doesn't rise from 656 nm to 486, where it is 5.49 and 5.00, so it has no Abbe number.", "Sunlight (AM1.5G) offers 38.1 mA/cm² above the band gap of 1.24 eV, of which a film 500 nm thick on a mirror, with no reflection at its front, absorbs 35.1. With only the radiative loss of a perfect absorber with that gap, a film's efficiency would be 30.4%.", "Spin–orbit coupling, which is left out, narrows the least direct gap by 0.05 eV, and may move the onsets by as much.", "The remaining notes are on the crystal's structure and ground state.", "Spin–orbit coupling narrows the gap in r²SCAN little, if at all. In our tests on such compounds of Pb, Bi or Po, that gap was typically 20 to 30% narrower than HSE06's, which may itself be too wide."]}, "run_times": {"this_property": ["HSE06 single point with band energies (24 atoms, 30 k-points, bands at 6 k-points): 66 s on 32 vCPUs (AMD EPYC).", "r²SCAN single point with independent-particle optics (24 atoms, 80 k-points, 380 bands, k·p interpolation between the k-points): 3.6 min on 16 vCPUs (AMD EPYC).", "r²SCAN single point with independent-particle optics (24 atoms, 80 k-points, 1 k-point for the optics, 114 empty bands): 2.0 min on 16 vCPUs (AMD EPYC).", "Together these used 2.1 vCPU-hours."]}}